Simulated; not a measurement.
{"formula": "SrTh(CN2)3", "space_group": "R3", "property": "band gap", "method": {"name": "HSE06, without phonons or spin–orbit coupling, but for the values that name the coupling", "program": "dft", "known_error": "In our tests on crystals other than halides to which it gave 4 to 6 eV, HSE06 missed 14 measured band gaps by 0.4 eV on average, nearly always too narrow, and 28 edges of absorption by as much, either way."}, "notes": ["HSE06's band edges were sought on its k-mesh, at points where the ground state's bands lie at or near their edges, and where its own levels pointed to a narrower gap. So a place that symmetry doesn't fix is usually taken from those bands, and is only rough.", "The change that spin–orbit coupling makes to the gap is from HSE06 made self-consistent with it.", "Coordinates of k are in the reciprocal axes of the conventional cell."], "values": {"band_gap_eV": 4.75, "gap_type": "indirect", "valence_top_at": "near k = (0, 0, 1.05)", "conduction_bottom_at": "Γ", "least_direct_gap_eV": 4.98, "least_direct_gap_at": "near k = (0, 0, 0.14)", "band_gap_with_spin_orbit_eV": 4.75, "least_direct_gap_with_spin_orbit_eV": 4.98}, "structure": {"cell": {"a": 6.859, "c": 15.335}, "sites": [["Sr", "3a", 0, 0, 0], ["Th", "3a", 0, 0, 0.3578], ["C", "9b", 0.0374, 0.4171, 0.8511], ["N", "9b", 0.0818, 0.3739, 0.9234], ["N", "9b", 0.1336, 0.3374, 0.1121]], "relaxed_in": "r²SCAN", "starting_structure": "a calculated one from the Alexandria database"}, "ground_state": {"method": "r²SCAN", "program": "dft", "energy_above_hull_meV_per_atom": 50, "band_gap_eV": 3.83, "band_gap_with_spin_orbit_eV": 3.83, "magnetic_order": "none"}, "run_times": {"this_property": ["HSE06 single point with band energies, 2 runs (11 atoms, 3×3×3 k-mesh): 13 s (bands at 2 k-points) and 17 s (bands at 6 k-points) on 16 vCPUs (AMD EPYC).", "HSE06+SOC single point with band energies (11 atoms, 3×3×3 k-mesh, bands at 2 k-points): 80 s on 16 vCPUs (AMD EPYC).", "Together these used 29 vCPU-minutes."]}}